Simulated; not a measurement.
{"formula": "Sr2Ge3O8", "space_group": "C2/m", "property": "core-level shift in X-ray photoemission", "of": {"line": "Ge 3d", "reference": "germanium, in space group 227"}, "method": {"name": "r²SCAN without spin–orbit coupling, with a core electron taken out of one atom in a supercell of 78 atoms, and the valence electrons relaxed (ΔSCF). Our own script subtracts the reference crystal's result", "program": "VASP 6.6.1, with our DFT code and pydefect 0.10.1 for a charged supercell's images", "known_error": "In our tests on 16 lines of oxides with a gap, 11 shifts were 0.4 to 1.5 eV above the measured ones, by 1.1 on average, and the others, which were Ti's and those of the narrow-gap Bi₂O₂Se, were up to 0.8 below them."}, "notes": ["The hole leaves the supercell charged. The screening part includes a correction of +0.61 eV for its periodic images, with the electrons' permittivity of 3.2 to 3.5 that our DFT code gives in r²SCAN.", "Where Ge is bonded to oxygen or fluorine, as here, its line is less sure than usual. In our tests on oxides, a second code's shifts differed from VASP's by 0.3 to 0.5 eV.", "Counted from the valence band's top, as the known error's measurements of such crystals are too, a shift tells as much of that top as of the atom's charge. Counted from the Fermi level, as most spectra are, the line would lie higher by up to that top's real distance from the conduction band. The top is r²SCAN's, whose error differs between kinds of state, so a small shift between two crystals with unlike tops may be the functional's.", "The reference is counted from its valence band's top, so the shift is higher than it would be from its Fermi level, by up to its gap. The reference's hole is corrected for its periodic images, and that is subtracted with it.", "The sites of Ge are numbered as the structure lists them, and a value without a site is the mean over its atoms.", "A positive shift is a higher binding energy than the reference's. The initial-state part is from the level's depth in the ground state, and the screening part is positive where the hole is screened less well than in the reference. Satellites, vibrations and surfaces are left out.", "The level's depth is from the crystal's own cell, and the screening part from two runs of the supercell with the same settings, with the hole and without. There the hole's atom is a species of its own, and the others may have softer PAW files.", "The reference was calculated at its measured structure.", "The remaining notes are on the crystal's structure and ground state.", "The gap in r²SCAN is typically 20 to 30% too narrow, by our tests."], "values": {"binding_energy_from_the_valence_band_top_eV": 28.81, "binding_energy_shift_eV": -0.55, "initial_state_part_eV": -1.6, "screening_part_eV": 1.04, "binding_energy_from_the_valence_band_top_by_site_eV": {"Ge1": 28.57, "Ge2": 28.92}, "binding_energy_shift_by_site_eV": {"Ge1": -0.79, "Ge2": -0.44}, "initial_state_part_by_site_eV": {"Ge1": -1.84, "Ge2": -1.47}, "screening_part_by_site_eV": {"Ge1": 1.05, "Ge2": 1.04}, "counted_from": "the valence band's top", "reference_counted_from": "the valence band's top"}, "structure": {"cell": {"a": 11.768, "b": 5.973, "c": 4.969, "beta": 109.83}, "sites": [["Sr", "4i", 0.2778, 0, 0.8312], ["Ge", "2a", 0, 0, 0], ["Ge", "4h", 0, 0.2639, 0.5], ["O", "4i", 0.0936, 0, 0.3969], ["O", "4i", 0.3983, 0, 0.5256], ["O", "8j", 0.0904, 0.218, 0.8828]], "relaxed_in": "r²SCAN", "starting_structure": "a calculated one from the Alexandria database"}, "ground_state": {"method": "r²SCAN", "program": "our DFT code", "energy_above_hull_meV_per_atom": 51, "magnetic_order": "none"}, "run_times": {"this_property": ["Our DFT code, r²SCAN DFPT permittivity and Born charges with their ground state (13 atoms, 60 k-points, further k-points of its own for the field's response): 12 s on 16 vCPUs (AMD EPYC).", "pydefect, image-charge correction, 2 runs: 1 to 3 s each on 4 vCPUs (AMD EPYC).", "Our DFT code, r²SCAN DFPT permittivity and Born charges with their ground state (2 atoms, 9×9×9 k-mesh, further k-points of its own for the field's response): 6 s on 4 vCPUs (AMD EPYC).", "Its runs, timed or not, include those on its reference."]}}